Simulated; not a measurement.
{"formula": "Sr12Zn6In", "space_group": "Im-3", "property": "Bader charges", "method": {"name": "r²SCAN, with Bader's analysis of the density", "program": "our DFT code", "known_error": "In our tests on over 100 crystals, our DFT code's and VASP's mean charges of an element differed by 0.01 e in the median, and by about 0.3 e at most, in perchlorates, where our DFT code's match a calculation with all the electrons."}, "notes": ["A Bader charge is not an oxidation state: in a salt it's usually smaller, and in an alloy it also counts how the atoms share the space.", "Our own script averages the atoms' charges, and gives any maximum of the density on a bond between two like atoms of a non-metal or metalloid to those atoms.", "Electrons between the atoms, as in an electride, count as an atom's unless the density has a maximum there."], "caution": "The crystal's structure or ground state is in some doubt; see the notes after the results.", "structure": {"cell": {"a": 11.219}, "sites": [["Sr", "24g", 0, 0.1844, 0.2944], ["Zn", "12e", 0.1126, 0, 0.5], ["In", "2a", 0, 0, 0]], "relaxed_in": "r²SCAN", "starting_structure": "a calculated one from the Alexandria database"}, "values": {"mean_charges_e": {"Sr": 1.11, "Zn": -1.59, "In": -2.87}, "mean_basin_volumes_Å3": {"Sr": 27.7, "Zn": 45.1, "In": 79.6}, "electrons_outside_the_atoms_per_formula_unit": 0.98}, "ground_state": {"method": "r²SCAN", "program": "our DFT code", "energy_above_hull_meV_per_atom": 25, "magnetic_order": "none", "kind_of_order_is_decided_in_this_method": false}, "notes_on_the_results": {"notes": ["The density has maxima away from the nuclei, whose 0.98 electrons per formula unit belong to no atom.", "The basins leave out 3% of the cell, where the density is under 0.001 electrons per bohr³ or belongs to no atom.", "The remaining notes are on the crystal's structure and ground state.", "No moments are counted, by the atomic spheres and the net moment, but the run that gives the ground state's energy is spin-polarised, which the real crystal may not be. Its spin density's absolute value adds up to 0.22 μB per atom. Other results here may be for a state without spin. A rougher run with a net moment of 2 μB held in the primitive cell lay 9.7 meV per atom lower, so a state with moments probably lies lower."]}, "run_times": {"this_property": ["Our DFT code, r²SCAN single point with Bader charges, 2 runs (19 atoms, 5×5×5 k-mesh, spin-polarised): 44 to 58 s each on 16 vCPUs (AMD EPYC)."]}}